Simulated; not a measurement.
{"conductor": "RuAl (CsCl type)", "boundary": "Σ9 (221)[1-10] symmetric tilt boundary", "disorientation_deg": 38.9, "guest": "Ni in place of Al", "series": ["The resistance that guests add to the Σ9 (221)[1-10] symmetric tilt boundary of RuAl (CsCl type)", "The resistance that Ni adds to conductors' grain boundaries"], "method": "Landauer transmission at zero bias between two semi-infinite perfect crystals, from plane-wave PAW DFT in our DFT code, in r²SCAN, PBEsol and LAK (the meta-GGA of Lebeda, Aschebrock and Kümmel), all on one structure. The junction's potential comes from a slab of 97 atoms, with about 15 Å or more of each crystal, k-points that span 38 Å or more, a Gaussian smearing of 0.1 eV and no search for lower electronic states. Each crystal's potential comes from a bulk run of its own. The plane waves fade out smoothly around 480 eV in r²SCAN, 360 eV in PBEsol and 570 eV in LAK. The conductance per area, G, is averaged over the electrons' energies at 300 K, with the atoms at rest, and is summed over 792 inequivalent k-points in r²SCAN, which the program refined. With G₁ and G₂ the perfect crystals' ballistic conductances, the specific resistance is 1/G − (1/G₁ + 1/G₂)/2, a formula that takes the arriving electrons' directions to be randomised. 1 fΩ m² is 10⁻¹⁵ Ω m². Those sizes and methods are of the cell with 3.75 guests per nm². The clean boundary has the same cutoffs, in its own repeat.", "structure_found_by": "The clean boundary is flat, ordered and at 0 K. 1,009 trials on interatomic potentials, ranked by the learned potential PET-MAD, proposed its forms, at the crystal's own composition. r²SCAN relaxed the best in a periodic bicrystal, whose boundaries are about 12 Å apart, and this is the lowest that ended soundly, or the simplest that ties with it. It was then set between two perfect crystals at r²SCAN's lattice, which were held at the offset of that bicrystal's grains, and r²SCAN relaxed the 19 Å between them again, in a slab with about 7 Å or more of each. At 1.25 guests per nm², a learned potential proposed the guest's sites, r²SCAN relaxed 4 of them, and the lowest sound one was taken. Each denser cell starts from that site in a smaller repeat, with no new search, so it needn't be the lowest form at its coverage, and whether it would form wasn't calculated. Every cell was relaxed as a bicrystal with guests at one of its two boundaries, whose grains could part and slide, and then between perfect crystals as the clean one was. The guests are an ordered array, and not a random one. The dilute guest had no moment over 0.1 μB, so no cell has spin.", "tests": "On 15 ordered grain boundaries in 11 conductors, 25 Å of each crystal in the slab changed the resistance by at most 0.5%. Relaxing a region about 10 Å thicker around each of those boundaries changed its resistance by at most 2%. As a second code, SIESTA with TBtrans repeated 200 of our smaller ordered boundaries in PBEsol, on the same structures and by the same formula. Of those, 95 had a guest, and 183 were drawn at random. It gave no result on 2 more. Our DFT code's whole resistance differed from SIESTA's by a median 1.3%, and by at most 20%. In seven null tests, in which the guest was the host's own atom in a shaken supercell, the resistance came within 1.5% of the clean boundary's, and our margin for a real change is twice that. Without the refined run, what the guests add in the main method moved by a median 0.2% of the clean boundary's resistance, and by at most 3%, in 51 cells of 19 cases. A null test at copper's coherent twin was then 3.6% off, so without that run the margin is 7% at a boundary that reflects under a tenth.", "lab_check": "We found no usable measurement of what a known amount of an impurity adds to a boundary's resistance. On elemental metals' clean boundaries this method missed its lab check, as in earlier studies, since real polycrystals resisted up to several times as much.", "the_dilute_site": {"about": "In r²SCAN, PBEsol and RPBE, on r²SCAN's structures, scaled to each method's lattice, at a fixed length and at 0 K. A negative energy favours the boundary over the guest's lowest such site in the bulk. In 20 tests, twice the area moved such an energy by about 0.04 eV on average (3 to 6% of the mean size), and by 0.2 eV at most. The lab check above isn't of these energies.", "sort": "in place of Al", "distance_from_the_boundary's_plane_A": 0.0}, "by_coverage": [{"guests_per_nm2": 1.25, "guests'_spacing_along_their_rows_and_between_those_A": [8.9, 8.9], "doubts": ["Some of these results are doubtful; see the notes after them."], "results": {"r²SCAN": {"specific_resistance_fOhm_m2": 1.0, "conductance_per_fOhm_m2": 0.5792, "perfect_crystal's_ballistic_conductance_per_fOhm_m2": 1.38, "percent_of_channels_reflected": 58.0, "program's_estimate_of_the_k_sum's_error_in_the_conductance_percent": 0.8}, "PBEsol": {"specific_resistance_fOhm_m2": 0.943, "conductance_per_fOhm_m2": 0.5991, "perfect_crystal's_ballistic_conductance_per_fOhm_m2": 1.38, "percent_of_channels_reflected": 56.5, "program's_estimate_of_the_k_sum's_error_in_the_conductance_percent": 0.8}, "LAK": {"specific_resistance_fOhm_m2": 1.07, "conductance_per_fOhm_m2": 0.555, "perfect_crystal's_ballistic_conductance_per_fOhm_m2": 1.38, "percent_of_channels_reflected": 59.6, "program's_estimate_of_the_k_sum's_error_in_the_conductance_percent": 0.8}}, "clean_boundary's_specific_resistance_fOhm_m2": {"r²SCAN": 0.85, "PBEsol": 0.819, "LAK": 0.901}, "added_resistance_fOhm_m2": {"r²SCAN": 0.151, "PBEsol": 0.124, "LAK": 0.174}, "added_as_percent_of_the_clean": {"r²SCAN": 18, "PBEsol": 15, "LAK": 19}, "agreement": "All 3 methods with a value have it raise the resistance, by 15% to 19%.", "in_r²SCAN": {"guest's_neighbours_within_1.25_times_its_shortest_bonds_A": {"Ru": [2.34, 2.34, 2.4, 2.4, 2.6, 2.6], "Al": [2.68, 2.68, 2.68, 2.68]}, "widening_over_the_clean_boundary_A": -0.02, "grains'_slide_from_the_start_A": 0.0, "largest_change_in_a_distance_under_3.5_A_from_the_start_A": 0.01, "guest's_Bader_charge_e": -0.35}, "notes_on_the_results": {"doubts": ["In r²SCAN and PBEsol and LAK this cell or the clean one lacks the second, refined self-consistent run, so their difference is less sure."]}}, {"guests_per_nm2": 3.75, "guests'_spacing_along_their_rows_and_between_those_A": [4.2, 6.3], "doubts": ["Some of these results are doubtful; see the notes after them."], "results": {"r²SCAN": {"specific_resistance_fOhm_m2": 1.3, "conductance_per_fOhm_m2": 0.4946, "perfect_crystal's_ballistic_conductance_per_fOhm_m2": 1.38, "percent_of_channels_reflected": 64.1, "program's_estimate_of_the_k_sum's_error_in_the_conductance_percent": 0.8}, "PBEsol": {"specific_resistance_fOhm_m2": 1.2, "conductance_per_fOhm_m2": 0.5195, "perfect_crystal's_ballistic_conductance_per_fOhm_m2": 1.38, "percent_of_channels_reflected": 62.3, "program's_estimate_of_the_k_sum's_error_in_the_conductance_percent": 0.7}, "LAK": {"specific_resistance_fOhm_m2": 1.44, "conductance_per_fOhm_m2": 0.4621, "perfect_crystal's_ballistic_conductance_per_fOhm_m2": 1.38, "percent_of_channels_reflected": 66.4, "program's_estimate_of_the_k_sum's_error_in_the_conductance_percent": 0.8}}, "clean_boundary's_specific_resistance_fOhm_m2": {"r²SCAN": 0.85, "PBEsol": 0.819, "LAK": 0.901}, "added_resistance_fOhm_m2": {"r²SCAN": 0.446, "PBEsol": 0.38, "LAK": 0.537}, "added_as_percent_of_the_clean": {"r²SCAN": 52, "PBEsol": 46, "LAK": 60}, "agreement": "All 3 methods with a value have it raise the resistance, by 46% to 60%.", "in_r²SCAN": {"guest's_neighbours_within_1.25_times_its_shortest_bonds_A": {"Ru": [2.32, 2.32, 2.39, 2.39, 2.65, 2.65], "Al": [2.67, 2.67, 2.67, 2.67]}, "widening_over_the_clean_boundary_A": -0.07, "grains'_slide_from_the_start_A": 0.0, "largest_change_in_a_distance_under_3.5_A_from_the_start_A": 0.09, "guest's_Bader_charge_e": -0.39}, "notes_on_the_results": {"doubts": ["In r²SCAN and PBEsol and LAK this cell or the clean one lacks the second, refined self-consistent run, so their difference is less sure."]}}], "the_boundary": {"about": "In r²SCAN, for the clean boundary in the periodic bicrystal. A bond joins unlike atoms within 3.23 Å. An atom is disturbed if its neighbours lie, as a root mean square, over a tenth of the shortest bond from their places in either grain.", "lattice_constants_A": [2.983, 2.983, 2.983], "energy_J_m2": 1.582, "excess_volume_A3_per_A2": 0.28, "repeat's_area_A2": 26.7, "the_boundary's_plane_is": "a mirror", "disturbed_atoms_per_nm2": 41.2, "net_bonds_missing_per_nm2": 7.5, "shortest_distances_A": {"bicrystal": {"Al–Al": 2.75, "Al–Ru": 2.34, "Ru–Ru": 2.53}, "bulk": {"Al–Al": 2.98, "Al–Ru": 2.58, "Ru–Ru": 2.98}}}, "structure_at_3.75_guests_per_nm2": {"guest's_place_among_the_atoms_between_counted_from_0": 18, "repeat_in_the_plane_A": [[4.2186, 0.0, 0.0], [2.1093, 6.328, 0.0]], "lower_crystal": {"fills_the_heights_below_A": 2.875, "vectors_A": [[4.2186, 0.0, 0.0], [-2.1093, 6.328, 0.0], [0.0, -2.8124, 0.9943]], "atoms_A": [["Ru", 2.11, 0.006, 6.107], ["Al", 2.11, -0.697, 8.593]]}, "atoms_between_A": [["Ru", 4.219, 2.118, 3.119], ["Al", 2.11, 0.715, 3.614], ["Ru", 2.11, 5.632, 4.124], ["Al", 4.219, 4.22, 4.627], ["Ru", 2.11, 2.829, 5.107], ["Al", 4.219, 1.424, 5.611], ["Ru", 2.11, 0.006, 6.083], ["Al", 2.11, 4.905, 6.649], ["Ru", 4.219, 3.527, 7.125], ["Al", 2.11, 2.133, 7.553], ["Ru", 4.219, 0.689, 8.09], ["Al", 4.219, 5.661, 8.508], ["Ru", 2.109, 4.209, 9.298], ["Al", 4.219, 2.709, 9.531], ["Ru", 2.11, 1.459, 10.053], ["Al", 4.219, 0.074, 10.599], ["Ru", 4.219, 4.784, 10.958], ["Ru", 4.219, 2.128, 12.175], ["Ni", 2.11, 0.517, 12.175], ["Al", 2.11, 3.461, 12.176], ["Ru", 4.22, 4.785, 13.393], ["Al", 4.219, 0.074, 13.752], ["Ru", 2.11, 1.459, 14.297], ["Al", 4.22, 2.709, 14.82], ["Ru", 2.11, 4.21, 15.053], ["Al", 4.22, 5.661, 15.843], ["Ru", 4.22, 0.689, 16.261], ["Al", 2.11, 2.133, 16.798], ["Ru", 4.22, 3.527, 17.226], ["Al", 2.11, 4.905, 17.702], ["Ru", 2.11, 0.007, 18.268], ["Al", 4.219, 1.424, 18.74], ["Ru", 2.11, 2.829, 19.244], ["Al", 4.22, 4.22, 19.724], ["Ru", 2.11, 5.632, 20.226], ["Al", 2.11, 0.715, 20.737], ["Ru", 4.22, 2.118, 21.232]], "upper_crystal": {"fills_the_heights_above_A": 21.476, "vectors_A": [[-4.2186, 0.0, 0.0], [2.1093, -6.328, 0.0], [0.0, 2.8124, 0.9943]], "atoms_A": [["Ru", 2.11, 0.006, 18.244], ["Al", 2.11, 0.71, 20.73]]}}, "run_times": ["r²SCAN relaxation between two leads, in our DFT code (65 atoms): 10 s on one H200.", "r²SCAN relaxation of a bicrystal and its third vector, in our DFT code, 2 runs (144 atoms): 29 to 85 s each on 32 vCPUs (AMD EPYC).", "r²SCAN relaxation between two leads, in our DFT code (195 atoms): 23 s on one H100.", "r²SCAN transmission in our DFT code (291 atoms): 356 s on one H100.", "PBEsol transmission in our DFT code, 2 runs (97 to 291 atoms): 64 to 308 s each on one H100.", "LAK transmission in our DFT code (291 atoms): 389 s on one H100.", "r²SCAN transmission in our DFT code, 2 runs (97 atoms): 612 to 650 s each on 32 vCPUs (AMD EPYC, Intel Xeon).", "PBEsol transmission in our DFT code (97 atoms): 504 s on 32 vCPUs (AMD EPYC 9755).", "LAK transmission in our DFT code, 2 runs (97 atoms): 640 to 1,149 s each on 32 vCPUs (AMD EPYC, AMD EPYC 9755).", "r²SCAN relaxation of a bicrystal and its third vector, in our DFT code, 2 runs (48 atoms): 81 to 131 s each on 16 vCPUs (Intel Xeon).", "r²SCAN relaxation between two leads, in our DFT code (65 atoms): 35 s on 32 vCPUs (AMD EPYC)."]}